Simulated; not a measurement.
{"formula": "LaTa3O9", "space_group": "P2_1/m", "property": "Bader charges", "method": {"name": "r²SCAN, with Bader's analysis of the density", "program": "our DFT code", "known_error": "In our tests on over 100 crystals, our DFT code's and VASP's mean charges of an element differed by 0.01 e in the median, and by about 0.3 e at most, in perchlorates, where our DFT code's match a calculation with all the electrons."}, "notes": ["Sites are numbered by element in the order of the structure's list, and are given only where an element's atoms differ by 0.05 e or more.", "A Bader charge is not an oxidation state: in a salt it's usually smaller, and in an alloy it also counts how the atoms share the space.", "Our own script averages the atoms' charges, and gives any maximum of the density on a bond between two like atoms of a non-metal or metalloid to those atoms.", "The values leave out spin–orbit coupling.", "The remaining notes are on the crystal's structure and ground state.", "In a wide-gap oxide of Ti, V, Nb, Ta, Mo or W, the gap in r²SCAN is typically 0 to 15% below the measured edge of absorption, by our tests."], "values": {"mean_charges_e": {"La": 2.25, "Ta": 3.05, "O": -1.27}, "charges_of_unlike_sites_e": {"Ta1": 3.1, "Ta2": 3.02, "O1": -1.22, "O2": -1.28, "O3": -1.29, "O4": -1.28, "O5": -1.34, "O6": -1.19}, "mean_basin_volumes_Å3": {"La": 18.1, "Ta": 9.1, "O": 13.9}}, "structure": {"cell": {"a": 5.489, "b": 7.6, "c": 8.212, "beta": 92.32}, "sites": [["La", "2e", 0.0332, 0.25, 0.4348], ["Ta", "2a", 0, 0, 0], ["Ta", "4f", 0.4751, 0.0068, 0.6999], ["O", "2e", 0.0785, 0.25, 0.9875], ["O", "2e", 0.3637, 0.25, 0.6641], ["O", "2e", 0.449, 0.25, 0.3121], ["O", "4f", 0.1595, 0.5504, 0.7888], ["O", "4f", 0.27, 0.535, 0.4682], ["O", "4f", 0.3126, 0.5449, 0.1237]], "relaxed_in": "r²SCAN", "starting_structure": "a calculated one from the Alexandria database"}, "ground_state": {"method": "r²SCAN", "program": "our DFT code", "energy_above_hull_meV_per_atom": 0, "magnetic_order": "none"}, "run_times": {"this_property": ["Our DFT code, r²SCAN single point with Bader charges (26 atoms, 112 k-points): 11 s on 16 vCPUs (AMD EPYC)."]}}